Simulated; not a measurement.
{"formula": "LaSe2", "space_group": "P2_1/c", "property": "phonon spectrum", "method": {"name": "harmonic phonons by finite displacements in r²SCAN+rVV10", "program": "The DFT code for the forces and phonopy 4.13 for the interpolation, with our own scripts for the force constants and sums", "known_error": "In our tests of r²SCAN on insulators without moments, the highest optical frequency at Γ, without any longitudinal shift, was typically 1.3% from the measured one (91 crystals) and the entropy at 298 K 1.2% (62), with nine in ten within about 6 and 4%, but one soft polar mode was 30% too low."}, "notes": ["The force constants are from frozen waves at 8 distinct wavevectors, on a superlattice that is at least 8 Å across.", "The LO–TO splitting is from Born charges and ε∞ found by perturbation theory with r²SCAN.", "On a superlattice under 10 Å across the displacements may be off by 5% or more, since it has few of the long waves on which they rest.", "The sums over the modes are given whether or not the crystal survives to each temperature, and leave out anharmonicity and thermal expansion.", "An instability between the calculated wavevectors could be missed, as could a weak one to a uniform strain.", "The Debye temperature is that of a Debye spectrum with the same mean frequency, and can lie far from the usual one, which rests on the sound waves.", "The dispersion's lines are in the reciprocal axes of the conventional cell, and run from Γ up to the wave that doubles the primitive cell. A point with * is interpolated, which is least sure for the lowest branches, and can make a real mode imaginary. At ζ = 0 the longitudinal modes have their shift for that direction. On a superlattice under 10 Å across, a low mode with * can be off by half or more, as one was in our test of HfVGe.", "Wavevectors q are in the reciprocal axes of the conventional cell."], "caution": "The crystal's structure or ground state is in some doubt; see the notes after the results.", "structure": {"cell": {"a": 8.585, "b": 4.262, "c": 8.516, "beta": 90.16}, "sites": [["La", "4e", 0.2236, 0.2211, 0.3727], ["Se", "4e", 0.1344, 0.7418, 0.1253], ["Se", "4e", 0.4978, 0.6762, 0.384]], "relaxed_in": "r²SCAN+rVV10", "starting_structure": "a calculated one from the Materials Project"}, "values": {"has_imaginary_modes": false, "highest_frequency_cm-1": 206, "optical_frequencies_at_gamma_cm-1": [52, 64, 66, 69, 82, 82, 86, 87, 95, 105, 110, 112, 114, 121, 137, 138, 141, 141, 142, 146, 146, 152, 154, 156, 158, 160, 162, 168, 175, 176, 180, 202, 206], "frequencies_at_zone_boundary_cm-1": {"q = (1/2, 0, 0)": [41, 41, 43, 43, 53, 63, 80, 80, 80, 88, 91, 93, 93, 106, 110, 112, 115, 119, 135, 138, 146, 149, 149, 151, 157, 157, 158, 158, 170, 174, 174, 175, 187, 194, 202, 206], "q = (0, 0, 1/2)": [43, 43, 46, 46, 73, 73, 82, 82, 92, 92, 101, 101, 104, 104, 115, 115, 118, 118, 133, 133, 142, 142, 144, 144, 151, 151, 165, 165, 166, 166, 173, 173, 190, 190, 200, 200], "q = (1/2, 0, 1/2)": [50, 50, 59, 59, 68, 68, 77, 77, 95, 95, 101, 101, 104, 104, 111, 111, 119, 119, 120, 120, 140, 140, 145, 145, 159, 159, 162, 162, 170, 170, 178, 178, 186, 186, 201, 201], "q = (1/2, 1/2, 0)": [53, 53, 80, 80, 82, 82, 92, 92, 92, 92, 97, 97, 108, 108, 115, 115, 118, 118, 130, 130, 142, 142, 146, 146, 152, 152, 154, 154, 160, 160, 171, 171, 177, 177, 198, 198], "q = (0, 1/2, 0)": [58, 58, 75, 75, 85, 85, 89, 89, 94, 94, 101, 101, 110, 110, 116, 116, 122, 122, 126, 126, 137, 137, 144, 144, 148, 148, 154, 154, 163, 163, 168, 168, 181, 181, 198, 198], "q = (1/2, 1/2, 1/2)": [61, 61, 79, 79, 79, 79, 90, 90, 95, 95, 106, 106, 107, 107, 120, 120, 124, 124, 129, 129, 140, 140, 146, 146, 146, 146, 158, 158, 163, 163, 164, 164, 177, 177, 196, 196], "q = (0, 1/2, 1/2)": [68, 68, 75, 75, 83, 83, 91, 91, 94, 94, 103, 103, 113, 113, 119, 119, 123, 123, 125, 125, 136, 136, 142, 142, 146, 146, 158, 158, 160, 160, 170, 170, 177, 177, 196, 196]}, "dispersion_cm-1": {"(ζ, 0, 0)": {"ζ = 0": [0, 0, 0, 52, 64, 66, 69, 82, 83, 86, 87, 98, 105, 110, 112, 114, 121, 137, 138, 141, 141, 143, 146, 152, 154, 156, 158, 160, 162, 168, 175, 176, 180, 202, 203, 206], "ζ = 1/4*": [22, 22, 43, 52, 58, 59, 67, 80, 83, 86, 91, 95, 106, 110, 111, 114, 121, 121, 134, 139, 145, 146, 146, 150, 155, 157, 159, 160, 169, 174, 174, 177, 178, 200, 202, 206], "ζ = 1/2": [41, 41, 43, 43, 53, 63, 80, 80, 80, 88, 91, 93, 93, 106, 110, 112, 115, 119, 135, 138, 146, 149, 149, 151, 157, 157, 158, 158, 170, 174, 174, 175, 187, 194, 202, 206]}, "(0, ζ, 0)": {"ζ = 0": [0, 0, 0, 52, 64, 66, 74, 82, 82, 86, 88, 95, 106, 112, 114, 121, 123, 137, 138, 141, 141, 145, 146, 146, 152, 156, 158, 160, 162, 168, 172, 176, 180, 192, 202, 206], "ζ = 1/4*": [32, 44, 63, 68, 74, 78, 81, 87, 87, 96, 97, 104, 106, 107, 117, 119, 121, 124, 132, 133, 133, 139, 143, 146, 150, 156, 156, 159, 161, 163, 168, 175, 177, 190, 200, 201], "ζ = 1/2": [58, 58, 75, 75, 85, 85, 89, 89, 94, 94, 101, 101, 110, 110, 116, 116, 122, 122, 126, 126, 137, 137, 144, 144, 148, 148, 154, 154, 163, 163, 168, 168, 181, 181, 198, 198]}, "(0, 0, ζ)": {"ζ = 0": [0, 0, 0, 63, 64, 66, 69, 82, 84, 86, 87, 98, 105, 110, 114, 121, 122, 137, 138, 141, 141, 143, 146, 146, 154, 156, 158, 160, 162, 168, 175, 176, 180, 184, 202, 206], "ζ = 1/4*": [22, 27, 40, 61, 62, 68, 79, 81, 87, 90, 91, 99, 103, 109, 114, 117, 122, 131, 135, 135, 140, 145, 145, 145, 152, 152, 161, 163, 167, 167, 172, 173, 187, 189, 200, 204], "ζ = 1/2": [43, 43, 46, 46, 73, 73, 82, 82, 92, 92, 101, 101, 104, 104, 115, 115, 118, 118, 133, 133, 142, 142, 144, 144, 151, 151, 165, 165, 166, 166, 173, 173, 190, 190, 200, 200]}}, "density_of_states": {"bin_width_cm-1": 20, "percent_of_modes": [0, 1, 5, 10, 14, 16, 13, 18, 15, 7, 2]}, "mean_frequency_cm-1": 125, "mean_frequency_by_element_cm-1": {"La": 108, "Se": 134}, "debye_temperature_of_the_mean_frequency_K": 240, "widest_gap_cm-1": 0, "zero_point_energy_meV_per_atom": 23.3, "vibrational_free_energy_meV_per_atom": {"50 K": 22, "100 K": 17, "200 K": -7, "298 K": -43, "600 K": -197, "1000 K": -460}, "vibrational_entropy_J_per_K_mol_atoms": {"50 K": 5.0, "100 K": 15.3, "200 K": 30.2, "298 K": 39.6, "600 K": 56.8, "1000 K": 69.4}, "isochoric_heat_capacity_J_per_K_mol_atoms": {"50 K": 10.2, "100 K": 18.9, "200 K": 23.2, "298 K": 24.1, "600 K": 24.7, "1000 K": 24.9}, "isochoric_specific_heat_at_298_K_J_per_g_K": 0.244, "mean_on_site_force_constant_N_per_m": {"La": 108, "Se": 91}, "rms_displacement_along_one_axis_at_298_K_Å": {"La": 0.087, "Se": 0.094}, "rms_displacement_along_one_axis_at_0_K_Å": {"La": 0.036, "Se": 0.043}, "rms_displacement_by_axis_at_298_K_Å": {"La": {"a": 0.091, "b": 0.084, "c": 0.085}, "Se": {"a": 0.089, "b": 0.098, "c": 0.094}}}, "ground_state": {"method": "r²SCAN+rVV10", "program": "dft", "energy_above_hull_meV_per_atom": 0, "magnetic_order": "none"}, "notes_on_the_results": {"notes": ["The optical frequencies at Γ are without the shift of the longitudinal modes, which takes none above the highest.", "The zone's boundary is listed only where a wave doubles the cell. The softest mode there has 56% of its kinetic energy on Se and 44% on La, and moves the atoms mostly along c. Se moves furthest.", "The spectrum has no gap wider than 6 cm⁻¹.", "The remaining notes are on the crystal's structure and ground state.", "In r²SCAN+rVV10, a gap as narrow as this crystal's is often half the real one, or less."]}, "run_times": {"this_property": ["r²SCAN+rVV10 single point, 82 runs: from 18 s (12 atoms, 192 k-points) to 2.2 min (24 atoms, 96 k-points) on 16 vCPUs (AMD EPYC), summing to 1.7 h.", "r²SCAN DFPT permittivity and Born charges with their ground state (12 atoms, 72 k-points, 270-point k-mesh for the density and further k-points of its own for the field's response): 2.6 min on 16 vCPUs (AMD EPYC).", "phonopy, phonon spectrum and thermal properties from given force constants (12 atoms): 4 s on 4 vCPUs (AMD EPYC).", "phonopy, phonon density of states from given force constants (12 atoms): 3 s on 4 vCPUs (AMD EPYC).", "phonopy, phonon dispersion from given force constants (12 atoms): 2 s on 4 vCPUs (AMD EPYC).", "Together these used 28 vCPU-hours."]}}